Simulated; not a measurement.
{"material": "amorphous SiO₂/largely crystalline HfO₂ with an oxide layer of 50% Ce and 50% Mg", "family": "dipole layers between amorphous silica and largely crystalline hafnia", "design": {"dopant": "Ce", "codopant": "Mg", "share": 50}, "added_cations_1e14_per_cm2": {"Ce": 3.63, "Mg": 3.63}, "method": "Learned potentials made this structure. NEP89 quenched the two films, and PET-MAD relaxed them, and then, with every mass set to 25 u, melted the middle of the stack at 5000 K, held it at 3200 K for 4.5 ps, cooled it to 1400 K in 9 ps and then to 100 K, and relaxed it. r²SCAN at 500 eV (PAW, Γ point, dipole correction) then relaxed it for up to 12 steps, towards 0.12 eV/Å. Atoms tagged 0 stayed where the potentials put them, and those tagged 2 moved as one body. The undoped stacks' and crystalline oxides' values were calculated beforehand in the DFT code, with the same PAW files. A threshold shift is the vacuum step of a blank, which is the same stack with a layer of HfO₂, less this stack's.", "check_against_measurements": "This method missed its check: for six elements, differences between mean shifts were 0.32 V off, where 0.25 was allowed and predicting no change gives 0.44. That supports a large change's direction, and not its size. The other quantities are unchecked. No measured shift was compared for Ce.", "limits": "There is no silicon channel, gate metal or fixed charge, and the layer was put at the interface by hand. The potentials have no explicit long-range electrostatics. PET-MAD's energies favour large dipoles more than r²SCAN's do, so it probably exaggerates differences between layers. The slab's free faces can set its gap. The melt's height is fixed by an assumed volume for each oxide, which the added thickness mostly repeats.", "note": "This is one small glass. Its step scatters from glass to glass by 0.6 to 1.2 V, depending on the layer, so only the mean of many is a prediction. A state's shares are as the DFT code divides it among the atoms, and another division would give other shares.", "zero_of_the_shifts": "The blank only adds HfO₂ to HfO₂, which should shift nothing, yet its vacuum step lies 0.26 ± 0.05 V from that of the stack with no layer, for an unknown cause. So the zero of these shifts is unsure by about that much, and those from the blank were mostly more negative than the measured ones.", "threshold_shift_of_all_cells_V": {"mean": -0.422, "standard_error": 0.064, "cells": 125, "mean_from_the_stack_with_no_layer": -0.147}, "r2SCAN": {"vacuum_step_hafnia_less_silica_eV": -1.166, "slab_gap_eV": 1.103, "highest_filled_state_shares": {"O": 0.95, "Si": 0.02, "Hf": 0.03, "Ce": 0.01, "Mg": 0.0}, "lowest_empty_state_shares": {"O": 0.02, "Si": 0.0, "Hf": 0.0, "Ce": 0.97, "Mg": 0.0}, "threshold_shift_V": -0.453, "largest_force_left_eV_per_angstrom": 0.089, "dopants": {"Ce": {"effective_coordination_number": 5.04, "oxygen_bond_angstrom": 2.247, "share_of_its_oxygens_on_Si": 0.59, "share_of_its_oxygens_on_Hf": 0.41}, "Mg": {"effective_coordination_number": 4.46, "oxygen_bond_angstrom": 2.006, "share_of_its_oxygens_on_Si": 0.62, "share_of_its_oxygens_on_Hf": 0.44}}, "Si_O_Si_bridges": 35, "oxygens_on_one_Si": 26, "O_O_bonds": 0}, "structure_from_the_learned_potentials": {"cell_angstrom": [10.5, 10.5, 29.0], "elements": "O O O O O O Si Si O Si Si O Si Si O O O Si O O O O O Si O Si O O O O O O Si O O Si Si Si O Si O O O O Si O O O Si O O Si Si Si O Si O O O Si O Si O O O Si O O O Si O O O Hf O Hf O O Hf O O O O O Hf Hf O O O O O O Hf O Hf O O O O Hf O O O O O O Hf Hf Hf Hf O O Hf O O O Hf Hf O O O Hf O O O Hf Hf Hf O Hf O O O Hf Hf O O Hf O O O O O Hf O Ce Mg O Ce O Mg O O Ce Mg Ce O O O O O O O Mg", "tags": "01001011010111000000111110000110010111011001010100001110001000111111111121122112221212221211211211112221111212112222212221212222212112111211211111111111111111111111", "positions_angstrom": [[6.141, 8.973, 7.435], [0.732, 9.293, 12.123], [9.391, 1.949, 9.195], [10.166, 5.298, 6.389], [0.702, 7.718, 9.992], [6.963, 2.756, 8.547], [8.35, 3.213, 9.34], [10.292, 2.267, 14.084], [1.742, 6.793, 5.617], [4.479, 8.752, 10.628], [8.683, 5.002, 6.995], [6.989, 0.494, 15.856], [4.975, 3.068, 11.805], [0.756, 6.574, 16.497], [5.403, 3.307, 6.589], [3.148, 7.397, 7.793], [1.824, 9.548, 8.118], [3.17, 6.574, 6.389], [3.683, 3.306, 8.567], [4.172, 9.455, 9.184], [3.379, 10.383, 16.206], [8.727, 0.358, 11.155], [10.286, 4.566, 11.867], [2.666, 3.059, 9.845], [5.912, 9.033, 11.305], [0.199, 6.823, 6.139], [8.494, 9.266, 6.711], [4.538, 7.1, 5.66], [6.724, 8.22, 5.139], [1.672, 1.796, 9.84], [3.306, 9.435, 11.487], [7.877, 6.436, 6.773], [0.592, 8.653, 8.705], [2.472, 4.606, 12.768], [10.077, 9.801, 9.188], [9.053, 0.43, 9.626], [0.326, 7.826, 11.58], [6.594, 10.118, 14.505], [7.638, 0.006, 8.949], [8.775, 4.129, 12.284], [7.459, 6.5, 16.058], [3.407, 5.007, 6.64], [8.854, 4.558, 8.568], [1.362, 6.615, 12.017], [5.357, 8.448, 6.078], [7.875, 5.316, 12.903], [4.016, 9.436, 6.42], [2.777, 0.999, 13.776], [8.147, 7.855, 5.929], [7.968, 3.675, 6.309], [6.979, 1.038, 6.602], [7.304, 10.127, 7.422], [3.461, 10.265, 14.572], [5.492, 5.844, 10.024], [6.458, 8.567, 14.856], [4.506, 4.257, 7.556], [0.11, 7.644, 7.541], [5.345, 5.358, 8.469], [5.109, 10.403, 18.07], [3.329, 9.028, 7.868], [9.567, 7.525, 5.161], [6.842, 2.643, 6.937], [8.14, 3.596, 10.886], [9.273, 7.81, 12.099], [1.929, 4.487, 10.284], [8.482, 5.347, 16.514], [4.338, 7.045, 10.463], [4.998, 4.632, 11.062], [6.86, 6.446, 10.542], [1.298, 4.997, 11.73], [9.998, 5.605, 16.038], [3.542, 2.542, 11.155], [10.371, 3.573, 23.859], [4.994, 1.165, 16.47], [4.93, 6.665, 13.419], [10.369, 10.264, 22.333], [5.119, 9.145, 22.046], [3.194, 7.583, 19.425], [3.674, 7.01, 15.068], [5.119, 6.423, 21.847], [5.12, 3.894, 22.037], [6.867, 3.574, 23.856], [3.526, 10.418, 20.165], [8.619, 9.149, 22.04], [5.292, 1.196, 19.738], [6.869, 5.012, 22.327], [10.372, 6.38, 23.798], [10.367, 1.13, 23.81], [6.89, 5.443, 20.195], [1.618, 9.144, 22.042], [10.346, 5.272, 20.25], [8.393, 8.115, 18.509], [1.618, 7.671, 23.43], [9.721, 1.531, 15.419], [6.957, 3.964, 18.663], [8.62, 3.898, 22.044], [8.748, 2.745, 18.524], [0.01, 7.855, 19.858], [5.698, 7.929, 18.932], [4.857, 6.312, 19.735], [5.127, 1.172, 21.849], [8.619, 6.426, 21.844], [3.366, 8.82, 23.861], [6.776, 2.611, 20.166], [5.154, 4.89, 18.285], [3.678, 2.582, 16.243], [3.026, 3.448, 14.452], [1.619, 2.424, 23.435], [8.917, 6.534, 19.805], [5.118, 7.673, 23.433], [0.197, 8.022, 16.99], [1.524, 5.845, 17.768], [10.371, 5.01, 22.327], [3.37, 6.377, 23.802], [1.624, 6.421, 21.844], [10.367, 8.821, 23.857], [3.369, 10.258, 22.332], [10.204, 9.21, 18.459], [6.868, 6.38, 23.801], [6.87, 8.822, 23.859], [8.62, 1.178, 21.849], [3.515, 9.097, 18.23], [1.621, 3.891, 22.04], [8.8, 0.237, 17.976], [3.37, 3.571, 23.858], [3.37, 5.01, 22.328], [8.618, 7.676, 23.429], [5.121, 2.426, 23.431], [3.372, 1.129, 23.802], [8.487, 1.237, 19.797], [1.615, 1.171, 21.852], [6.94, 10.497, 20.206], [3.228, 5.107, 20.147], [6.869, 10.264, 22.334], [8.343, 1.845, 16.727], [10.349, 0.305, 20.127], [8.417, 5.404, 18.17], [8.62, 2.426, 23.436], [3.259, 8.782, 14.115], [1.303, 2.685, 18.536], [6.874, 1.131, 23.81], [1.039, 3.177, 14.505], [3.666, 2.292, 19.27], [1.838, 1.157, 19.648], [4.31, 7.869, 16.742], [6.716, 8.223, 17.155], [3.752, 5.954, 12.098], [1.675, 10.063, 18.364], [1.98, 0.575, 11.698], [3.445, 5.02, 15.554], [9.48, 10.052, 12.691], [7.59, 10.262, 13.295], [6.05, 1.998, 11.456], [7.03, 7.215, 12.636], [1.541, 6.461, 19.834], [2.886, 4.004, 18.003], [0.174, 1.152, 12.969], [1.7, 6.897, 15.253], [6.22, 2.176, 17.743], [5.086, 0.311, 14.419], [4.718, 3.314, 13.371], [7.862, 3.842, 16.34], [8.982, 3.045, 13.462], [6.818, 0.296, 11.493]]}, "structure_after_r2SCAN": {"cell_angstrom": [10.5, 10.5, 29.0], "elements": "O O O O O O Si Si O Si Si O Si Si O O O Si O O O O O Si O Si O O O O O O Si O O Si Si Si O Si O O O O Si O O O Si O O Si Si Si O Si O O O Si O Si O O O Si O O O Si O O O Hf O Hf O O Hf O O O O O Hf Hf O O O O O O Hf O Hf O O O O Hf O O O O O O Hf Hf Hf Hf O O Hf O O O Hf Hf O O O Hf O O O Hf Hf Hf O Hf O O O Hf Hf O O Hf O O O O O Hf O Ce Mg O Ce O Mg O O Ce Mg Ce O O O O O O O Mg", "tags": "01001011010111000000111110000110010111011001010100001110001000111111111121122112221212221211211211112221111212112222212221212222212112111211211111111111111111111111", "positions_angstrom": [[6.141, 8.973, 7.435], [0.854, 9.253, 12.135], [9.391, 1.949, 9.195], [10.166, 5.298, 6.389], [0.797, 7.724, 9.986], [6.963, 2.756, 8.547], [8.359, 3.212, 9.348], [10.498, 2.218, 14.135], [1.742, 6.793, 5.617], [4.585, 8.737, 10.604], [8.683, 5.002, 6.995], [7.258, 0.329, 15.948], [5.096, 3.042, 11.77], [1.076, 6.378, 16.596], [5.403, 3.307, 6.589], [3.148, 7.397, 7.793], [1.824, 9.548, 8.118], [3.17, 6.574, 6.389], [3.683, 3.306, 8.567], [4.172, 9.455, 9.184], [3.625, 10.278, 16.323], [8.796, 0.353, 11.171], [10.462, 4.479, 11.929], [2.735, 3.033, 9.879], [6.042, 9.011, 11.228], [0.199, 6.823, 6.139], [8.494, 9.266, 6.711], [4.538, 7.1, 5.66], [6.724, 8.22, 5.139], [1.746, 1.765, 9.918], [3.459, 9.354, 11.565], [7.877, 6.436, 6.773], [0.592, 8.653, 8.705], [2.647, 4.613, 12.849], [10.077, 9.801, 9.188], [9.057, 0.43, 9.628], [0.452, 7.795, 11.575], [6.829, 9.966, 14.606], [7.638, 0.006, 8.949], [8.942, 4.063, 12.319], [7.749, 6.332, 16.288], [3.407, 5.007, 6.64], [8.854, 4.558, 8.568], [1.484, 6.591, 12.024], [5.357, 8.448, 6.078], [8.062, 5.276, 12.919], [4.016, 9.436, 6.42], [3.004, 0.876, 13.856], [8.147, 7.855, 5.929], [7.968, 3.675, 6.309], [6.979, 1.038, 6.602], [7.304, 10.127, 7.422], [3.679, 10.156, 14.685], [5.564, 5.814, 10.016], [6.767, 8.414, 14.962], [4.506, 4.257, 7.556], [0.11, 7.644, 7.541], [5.345, 5.358, 8.469], [5.459, 10.189, 18.159], [3.329, 9.028, 7.868], [9.567, 7.525, 5.161], [6.842, 2.643, 6.937], [8.268, 3.572, 10.92], [9.395, 7.756, 12.077], [2.055, 4.464, 10.35], [8.801, 5.168, 16.666], [4.448, 7.033, 10.46], [5.086, 4.611, 11.064], [6.958, 6.375, 10.512], [1.457, 4.962, 11.806], [10.292, 5.45, 16.123], [3.649, 2.51, 11.162], [10.753, 3.349, 23.999], [5.257, 1.011, 16.597], [5.157, 6.614, 13.417], [10.751, 10.039, 22.474], [5.501, 8.921, 22.187], [3.546, 7.326, 19.55], [3.985, 6.896, 15.15], [5.5, 6.199, 21.987], [5.502, 3.669, 22.177], [7.249, 3.35, 23.997], [3.914, 10.186, 20.308], [9.001, 8.924, 22.181], [5.665, 0.95, 19.864], [7.251, 4.788, 22.468], [10.754, 6.155, 23.939], [10.749, 0.906, 23.951], [7.262, 5.223, 20.329], [2.0, 8.919, 22.182], [10.725, 5.04, 20.388], [8.74, 7.901, 18.676], [2.0, 7.447, 23.571], [9.948, 1.454, 15.463], [7.313, 3.753, 18.792], [9.002, 3.674, 22.185], [9.088, 2.522, 18.645], [0.389, 7.628, 19.978], [5.998, 7.726, 19.04], [5.227, 6.084, 19.875], [5.509, 0.948, 21.99], [9.001, 6.202, 21.985], [3.748, 8.595, 24.001], [7.133, 2.376, 20.284], [5.506, 4.685, 18.419], [3.98, 2.468, 16.296], [3.287, 3.378, 14.513], [2.001, 2.2, 23.576], [9.301, 6.302, 19.949], [5.5, 7.448, 23.574], [0.528, 7.822, 17.113], [1.848, 5.613, 17.845], [10.753, 4.786, 22.468], [3.752, 6.152, 23.943], [2.006, 6.196, 21.985], [10.749, 8.596, 23.998], [3.751, 10.033, 22.473], [10.561, 8.991, 18.601], [7.25, 6.156, 23.942], [7.251, 8.597, 24.0], [9.002, 0.954, 21.99], [3.883, 8.856, 18.385], [2.003, 3.667, 22.181], [9.141, 0.014, 18.074], [3.752, 3.347, 23.998], [3.752, 4.785, 22.468], [9.0, 7.452, 23.57], [5.503, 2.202, 23.572], [3.754, 0.905, 23.942], [8.859, 1.019, 19.929], [1.997, 0.947, 21.993], [7.319, 10.267, 20.32], [3.6, 4.864, 20.27], [7.251, 10.039, 22.475], [8.629, 1.648, 16.857], [10.716, 0.071, 20.257], [8.813, 5.175, 18.319], [9.002, 2.201, 23.576], [3.487, 8.666, 14.238], [1.658, 2.46, 18.726], [7.256, 0.907, 23.95], [1.284, 3.086, 14.538], [4.046, 2.011, 19.282], [2.21, 0.911, 19.788], [4.627, 7.722, 16.831], [7.088, 8.108, 17.305], [3.87, 5.997, 12.132], [2.042, 9.819, 18.523], [2.148, 0.534, 11.763], [3.81, 4.906, 15.606], [9.614, 10.05, 12.683], [7.723, 10.157, 13.322], [6.162, 1.976, 11.374], [7.202, 7.157, 12.576], [1.902, 6.225, 19.975], [3.231, 3.794, 18.141], [0.355, 1.105, 13.005], [2.017, 6.718, 15.35], [6.559, 1.985, 17.842], [5.323, 0.164, 14.537], [4.898, 3.242, 13.352], [8.169, 3.668, 16.487], [9.176, 2.987, 13.51], [6.903, 0.267, 11.562]]}, "run_times": ["melt and quench of 2 cells with the learned potential PET-MAD, 64 runs (164 atoms): 2,116 to 5,305 s each on 4 vCPUs (AMD EPYC, Intel Xeon).", "r²SCAN relaxation, 128 runs (164 atoms): 418 to 20,547 s each on 16 vCPUs (AMD EPYC, Intel Xeon).", "HSE06 single point, 4 runs (164 atoms): 503 to 865 s each on 16 vCPUs (AMD EPYC, Intel Xeon)."]}